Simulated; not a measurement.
{"formula": "La2Co3Al9", "space_group": "C2/c", "property": "relaxed structure and formation energy", "method": {"name": "r²SCAN", "program": "dft", "known_error": "On alloys and other crystals with few anions or none in our tests, it missed measured formation enthalpies by 0.05 eV per atom and volumes by 1.5% on average. Its competing phases and elements may have used any of our builds. Put on one zero, their energies agreed within 0.13 meV per atom in nine of ten, but about one magnetic run in fifty ended in another state."}, "notes": ["A learned potential took the relaxation's first steps, and DFT finished it. No distortion of lower symmetry was looked for, except any that an order of spins or orbitals brings, so the crystal may be unstable against one.", "The hull is built from a list of measured and predicted phases of these elements, in the same method. Most of those were relaxed by a learned potential and then loosely by DFT, which in a few left the potential's cell as it was.", "In our tests the cohesive energies of 22 transition metals missed by 0.4 eV per atom on average, and a compound carries its elements' errors in proportion.", "The states at the Fermi level are averaged over about 0.1 eV.", "A label such as Co1 counts that element's sites, in the structure's order.", "The formation energy is relative to double hcp La, ferromagnetic fcc Co (lower in r²SCAN than its usual form) and fcc Al.", "r²SCAN puts the magnetic metals Cr, Fe and Co too low in energy beside many of their compounds, so one that has been made can seem unstable, most of all where that element is among its competing phases. In our tests, the formation energies of CoSb, Co₂P, Zr₂Co, HfCo₂, FeGe, FeSi and Cr₃Si lay about 0.1 to 0.2 eV per atom above measured ones, but those of Pt's alloys with Cr or Fe (CrPt₃, FePt, FePt₃ and Fe₃Pt) lay about as far below."], "structure": {"cell": {"a": 13.076, "b": 7.459, "c": 10.505, "beta": 114.8}, "sites": [["La", "8f", 0.1694, 0.0833, 0.2489], ["Co", "4c", 0.25, 0.25, 0], ["Co", "8f", 0.0851, 0.2455, 0.5015], ["Al", "4e", 0, 0.3703, 0.25], ["Al", "8f", 0.0611, 0.0848, 0.9307], ["Al", "8f", 0.0947, 0.4154, 0.0367], ["Al", "8f", 0.1024, 0.3171, 0.7467], ["Al", "8f", 0.225, 0.4186, 0.4352]], "relaxed_in": "r²SCAN", "before_relaxation": {"source": "a calculated one from the Alexandria database", "space_group": "C2/c", "cell": {"a": 13.136, "b": 7.498, "c": 10.563, "beta": 114.78}, "sites": [["La", "8f", 0.1695, 0.0829, 0.2493], ["Co", "4c", 0.25, 0.25, 0], ["Co", "8f", 0.085, 0.2457, 0.5015], ["Al", "4e", 0, 0.3694, 0.25], ["Al", "8f", 0.061, 0.0845, 0.9308], ["Al", "8f", 0.0959, 0.4153, 0.0405], ["Al", "8f", 0.1028, 0.3166, 0.7469], ["Al", "8f", 0.225, 0.4185, 0.4344]]}}, "values": {"formation_energy_eV_per_atom": -0.438, "energy_above_hull_meV_per_atom": 70, "cohesive_energy_eV_per_atom": 4.32, "band_gap_eV": 0.0, "states_at_fermi_level_per_eV_per_atom": 0.5, "unenhanced_sommerfeld_coefficient_mJ_per_K2_per_mol_of_atoms": 1.18, "density_g_per_cm3": 4.98, "volume_Å3_per_atom": 16.61, "magnetic_order": "none", "dimensions_of_bonding": 3, "is_polar": false, "nearest_neighbours_Å": {"Co–Al": 2.54, "La–Al": 3.01}, "neighbours": {"La": "11 Al at 3.01 to 3.21 Å and 6 Co at 3.40 to 3.49 Å", "Co1 and Co2": "8 Al at 2.54 to 2.60 Å and 4 La at 3.40 to 3.49 Å", "Al1 and Al4": "2 Co at 2.55 to 2.60 Å, 8 Al at 2.70 to 3.18 Å and 2 La at 3.06 to 3.11 Å", "Al2 and Al5": "3 Co at 2.55 to 2.60 Å, 5 Al at 2.66 to 2.87 Å and 3 La at 3.01 to 3.08 Å", "Al3": "3 Co (1 at 2.54 and 2 at 2.55 Å), 8 Al at 2.59 to 3.18 Å and 2 La at 3.20 and 3.21 Å"}, "lowest_mixture_of_other_formulas": [{"formula": "LaCoAl4", "space_group": "Pmma", "share_of_atoms": 0.857, "formation_energy_eV_per_atom": -0.503, "structure_is_from": "the Materials Project"}, {"formula": "CoAl", "space_group": "Pm-3m", "share_of_atoms": 0.143, "formation_energy_eV_per_atom": -0.537, "structure_is_from": "the Materials Project"}], "energy_above_that_mixture_meV_per_atom": 70}, "notes_on_the_results": {"notes": ["Another structure of this formula, one built by analogy in space group Cmcm, lies 5 meV per atom below the crystal, which counts as a tie, and has nearly the same volume.", "No lower state came from starting with parallel or opposed spins."]}, "run_times": {"relaxation_and_ground_state": ["The learned potential PET-OMat, first guess at the structure, which DFT may not use (28 atoms): 8 s on 4 vCPUs (Intel Xeon).", "r²SCAN single point (28 atoms, 18 k-points, spin-polarised): 93 s on 4 vCPUs (Intel Xeon).", "r²SCAN single point, 11 runs: from 10 s (28 atoms, 72 k-points, light settings) to 74 s (28 atoms, 72 k-points, spin-polarised, light settings) on 16 vCPUs, summing to 5.9 min.", "r²SCAN relaxation (28 atoms, 100 k-points, 5 steps): 29 s on 16 vCPUs (Intel Xeon).", "r²SCAN single point with band energies (28 atoms, 108 k-points, bands at 154 k-points): 35 s on 16 vCPUs (Intel Xeon).", "Together these used 2.0 vCPU-hours."]}}